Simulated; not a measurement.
{"formula": "Y3In3PaSe8", "space_group": "R-3m", "property": "effective masses", "method": {"name": "r²SCAN+rVV10 without spin–orbit coupling or phonons, as the bare bands' conductivity masses, averaged over each edge's carriers at 300 K", "program": "The DFT code and BoltzTraP2 26.3.1"}, "notes": ["A carrier's mass is the harmonic mean over directions.", "The distance to the next band is the least at one k-point, among the states within 0.1 eV of the edge.", "The masses are averaged over magnetic domains.", "The moments are held in their order, which a real crystal may have lost at 300 K. Another order, even of nearly the same energy, can halve or double a heavy mass.", "Values are capped at 50 mₑ. A heavier mass is only rough, and the interpolation's noise can make it far too light.", "In reality an actinide's 5f bands are much changed by spin–orbit coupling and by correlation, which are left out, so the figures for any edge that is made of them are only a rough guide.", "The remaining notes are on the crystal's structure and ground state.", "Few compounds of Pa have been made, so a missing competing phase is likelier than usual.", "A partly filled 5f shell has several states in r²SCAN, and a calculation can end in one that is up to 0.1 eV per atom above the lowest, with another gap and another ranking of the magnetic orders.", "r²SCAN puts the filled 5f levels of protactinium too high and the empty ones too low, so the real gap may be much wider than r²SCAN's.", "With spin–orbit coupling a gap in r²SCAN+rVV10 is usually too narrow, so it needn't be nearer the real one than the gap without.", "r²SCAN+rVV10 can choose the wrong magnetic order, or give one to a crystal that really has none."], "caution": "Some of these results are doubtful; see the notes after them.", "values": {"electron_mass_mₑ": 4.2, "electron_masses_by_direction_mₑ": {"in the ab plane": 4.8, "along c": 3.5}, "electron_density_of_states_mass_mₑ": 6.1, "effective_density_of_conduction_states_at_300_K_per_cm3": 3.8e+20, "distance_to_the_next_conduction_band_of_its_spin_eV": 0.01, "hole_mass_mₑ": "over 50", "hole_masses_by_direction_mₑ": {"in the ab plane": "over 50", "along c": "over 50"}, "hole_density_of_states_mass_mₑ": 15, "effective_density_of_valence_states_at_300_K_per_cm3": 1.5e+21, "distance_to_the_next_valence_band_of_its_spin_eV": 0.21}, "structure": {"cell": {"a": 8.239, "c": 22.971}, "sites": [["Y", "9d", 0.5, 0, 0.5], ["In", "9e", 0.5, 0, 0], ["Pa", "3b", 0, 0, 0.5], ["Se", "6c", 0, 0, 0.2362], ["Se", "18h", 0.1664, 0.8336, 0.57]], "relaxed_in": "r²SCAN+rVV10", "starting_structure": "a calculated one from the Alexandria database"}, "ground_state": {"method": "r²SCAN+rVV10", "program": "dft", "energy_above_hull_meV_per_atom": 48, "magnetic_order": "antiferromagnetic", "kind_of_order_is_decided_in_this_method": false}, "notes_on_the_results": {"notes": ["Holes: 110 mₑ in the ab plane and 130 along c, with a harmonic mean of 120. Their density-of-states mass, with all bands and valleys, is 15.0 mₑ. At the edge's own wavevector, the next band of its spin lies 1.25 eV lower. Among the states within 0.1 eV of the edge, that vertical distance falls to about 0.21 eV.", "The magnetic cell is twice as large as the crystal's primitive cell. That folds the bands, so the next band can be the same one, brought from another wavevector.", "The remaining notes are on the crystal's structure and ground state.", "The ground state's moments on protactinium are the spins alone, without the orbital moments that spin–orbit coupling brings. The real moments on protactinium, and their order, may be quite different, or they may vanish.", "The magnetic order is undecided, since the lowest states are too close to rank with confidence. The spins lie 8.2 Å or more apart and hardly couple, so they would be paramagnetic at all but the lowest temperatures.", "The gap depends on the order: in r²SCAN+rVV10 and on the same k-points, another state, with a net moment of 1.0 μB per formula unit, has a gap that is 0.08 eV narrower.", "The ground state's band edges weren't searched for again with spin–orbit coupling, so its gap with that may be too wide."], "on_the_method": {"known_error": "We have no test on magnets or on bands as narrow as its electrons' and holes', whose masses depend strongly on the functional, and whose real carriers often hop as small polarons."}}, "run_times": {"this_property": ["r²SCAN+rVV10 single point with band energies, 6 runs (30 atoms, 64 k-points, spin-polarised): from 2.8 min (bands at 21 k-points) to 25 min (bands at 320 k-points) on 16 vCPUs (Intel Xeon), summing to 76 min.", "BoltzTraP2, band interpolation and Boltzmann transport (30 atoms, 20 bands, 390 irreducible k-points): 6 s on 4 vCPUs (AMD EPYC).", "Together these used 20 vCPU-hours."]}}